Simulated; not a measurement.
{"formula": "K2MnTe2", "space_group": "Ibam", "property": "infrared spectrum", "method": {"name": "r²SCAN+rVV10, from the harmonic vibrations at Γ and the Born charges, with those charges from Berry phases, and with the electronic permittivity in HSE06", "program": "dft", "known_error": "In our tests of r²SCAN on 200 measured infrared and Raman lines of 41 crystals, half of the frequencies were within 1.6% and nine in ten within 7%, soft ones worst, but no intensity was compared with a measurement; none of those tests was on a magnet."}, "notes": ["By symmetry, the optical modes are 4Ag + 5B1g + 3B2g + 3B3g, seen in Raman spectra alone; 2B1u + 4B2u + 4B3u, seen in infrared spectra alone; and 2Au, seen in neither.", "Only a few kinds of bond are examined in naming a mode's motion, so it may also stretch others.", "The lines are at their harmonic, transverse frequencies. Stability away from Γ wasn't calculated. Intensities are areas, averaged over directions and for a mole of the formula as it's written. A relative one has the largest as 100, and is null where symmetry forbids the line. Brackets give the direction of the field that is absorbed. Only the main shares of the kinetic energy are given.", "The values leave out spin–orbit coupling.", "The remaining notes are on the crystal's structure and ground state.", "Without a U, the gap in r²SCAN+rVV10 of a compound with moments on an open d shell can be several times too narrow.", "With spin–orbit coupling a gap in r²SCAN+rVV10 is usually too narrow, so it needn't be nearer the real one than the gap without.", "r²SCAN+rVV10 can choose the wrong magnetic order, or give one to a crystal that really has none."], "caution": "Some of these results are doubtful; see the notes after them.", "values": {"infrared_active_lines": 10, "strongest_line_cm-1": 177, "its_intensity_km_per_mol": 146, "total_intensity_km_per_mol": 484, "highest_polar_longitudinal_frequency_cm-1": 207, "lines": [{"frequency_cm-1": 46, "symmetry": "B1g", "relative_intensity": null, "raman_active": true, "kinetic_energy": "Te 97%"}, {"frequency_cm-1": 56, "symmetry": "Ag", "relative_intensity": null, "raman_active": true, "kinetic_energy": "Te 86%"}, {"frequency_cm-1": 66, "symmetry": "B3u (∥ a)", "relative_intensity": 0, "raman_active": false, "kinetic_energy": "Te 71%, K 19%"}, {"frequency_cm-1": 66, "symmetry": "B2u (∥ b)", "relative_intensity": 0, "raman_active": false, "kinetic_energy": "Te 91%"}, {"frequency_cm-1": 67, "symmetry": "B3g", "relative_intensity": null, "raman_active": true, "kinetic_energy": "Te 71%, K 20%"}, {"frequency_cm-1": 72, "symmetry": "B2g", "relative_intensity": null, "raman_active": true, "kinetic_energy": "Te 78%, Mn 16%"}, {"frequency_cm-1": 75, "symmetry": "B1g", "relative_intensity": null, "raman_active": true, "kinetic_energy": "Te 49%, K 34%, Mn 17%"}, {"frequency_cm-1": 89, "symmetry": "B3u (∥ a)", "relative_intensity": 27, "raman_active": false, "kinetic_energy": "K 79%, Te 21%"}, {"frequency_cm-1": 94, "symmetry": "Au", "relative_intensity": null, "raman_active": false, "kinetic_energy": "K 53%, Te 47%"}, {"frequency_cm-1": 94, "symmetry": "B2u (∥ b)", "relative_intensity": 14, "raman_active": false, "kinetic_energy": "K 88%"}, {"frequency_cm-1": 101, "symmetry": "B3g", "relative_intensity": null, "raman_active": true, "kinetic_energy": "K 74%, Mn 16%"}, {"frequency_cm-1": 101, "symmetry": "B1g", "relative_intensity": null, "raman_active": true, "kinetic_energy": "K 79%"}, {"frequency_cm-1": 101, "symmetry": "Ag", "relative_intensity": null, "raman_active": true, "kinetic_energy": "K 91%"}, {"frequency_cm-1": 106, "symmetry": "B1u (∥ c)", "relative_intensity": 46, "raman_active": false, "kinetic_energy": "K 80%, Te 16%"}, {"frequency_cm-1": 114, "symmetry": "B2g", "relative_intensity": null, "raman_active": true, "kinetic_energy": "K 87%"}, {"frequency_cm-1": 115, "symmetry": "B1g", "relative_intensity": null, "raman_active": true, "kinetic_energy": "K 80%, Te 19%"}, {"frequency_cm-1": 118, "symmetry": "Ag", "relative_intensity": null, "raman_active": true, "kinetic_energy": "K 68%, Te 32%"}, {"frequency_cm-1": 119, "symmetry": "B3u (∥ a)", "relative_intensity": 46, "raman_active": false, "kinetic_energy": "K 78%, Te 22%"}, {"frequency_cm-1": 124, "symmetry": "B2u (∥ b)", "relative_intensity": 47, "raman_active": false, "kinetic_energy": "K 86%"}, {"frequency_cm-1": 126, "symmetry": "Au", "relative_intensity": null, "raman_active": false, "kinetic_energy": "Te 53%, K 47%"}, {"frequency_cm-1": 135, "symmetry": "Ag", "relative_intensity": null, "raman_active": true, "kinetic_energy": "Te 74%, K 26%"}, {"frequency_cm-1": 168, "symmetry": "B3g", "relative_intensity": null, "raman_active": true, "kinetic_energy": "Mn 74%, Te 20%", "motion": "stretches Mn–Te"}, {"frequency_cm-1": 168, "symmetry": "B2g", "relative_intensity": null, "raman_active": true, "kinetic_energy": "Mn 72%, Te 21%", "motion": "stretches Mn–Te"}, {"frequency_cm-1": 177, "symmetry": "B1u (∥ c)", "relative_intensity": 100, "raman_active": false, "kinetic_energy": "Mn 81%, Te 19%", "motion": "stretches Mn–Te"}, {"frequency_cm-1": 195, "symmetry": "B3u (∥ a)", "relative_intensity": 21, "raman_active": false, "kinetic_energy": "Mn 76%, Te 20%", "motion": "stretches Mn–Te"}, {"frequency_cm-1": 198, "symmetry": "B2u (∥ b)", "relative_intensity": 29, "raman_active": false, "kinetic_energy": "Mn 75%, Te 23%", "motion": "stretches Mn–Te"}, {"frequency_cm-1": 201, "symmetry": "B1g", "relative_intensity": null, "raman_active": true, "kinetic_energy": "Mn 75%, Te 22%", "motion": "stretches Mn–Te"}]}, "structure": {"cell": {"a": 7.399, "b": 14.101, "c": 6.797}, "sites": [["K", "8j", 0.1757, 0.357, 0], ["Mn", "4a", 0, 0, 0.25], ["Te", "8j", 0.201, 0.1089, 0]], "relaxed_in": "r²SCAN+rVV10", "starting_structure": "a measured one from the Crystallography Open Database"}, "ground_state": {"method": "r²SCAN+rVV10", "program": "dft", "energy_above_hull_meV_per_atom": 0, "magnetic_order": "antiferromagnetic"}, "notes_on_the_results": {"notes": ["Those differ slightly, which adds to the error of any difference between the runs, and can by itself fail a check.", "The field's k-mesh was a little too coarse. So HSE06's response is corrected by half of the change that PBEsol+U shows from that mesh to a converged one, since HSE06's electronic permittivity changed by about that share in our tests. Uncorrected, the mean electronic permittivity is 4.19. In our tests HSE06's electronic permittivity was 5% below the measured one in MnO, and 7 to 25% below PBEsol+U's in four oxides.", "The Born charges, as means over directions and each element's atoms, are 1.13 for K, 1.42 for Mn and −1.84 for Te. A line's dipole needn't follow from the mean Born charges, since their principal values run from 1.04 to 2.17 for Mn and from −2.24 to −1.11 for Te."]}, "run_times": {"this_property": ["r²SCAN+rVV10 finite-difference Γ-point phonons with their ground state (10 atoms, 48 k-points, spin-polarised): 3.3 min on 16 vCPUs (AMD EPYC).", "r²SCAN+rVV10 single point with Berry-phase polarisation, 11 runs (10 atoms, 5×5×5 k-mesh, spin-polarised): 18 to 39 s each on 16 vCPUs (AMD EPYC), summing to 5.7 min.", "HSE06 single point (10 atoms, 16 k-points, spin-polarised): 47 s on 16 vCPUs (Intel Xeon).", "HSE06 DFPT permittivity and Born charges with their ground state (10 atoms, 16 k-points, spin-polarised): 24 min on 32 vCPUs (AMD EPYC).", "PBEsol+U single point, 2 runs (10 atoms, spin-polarised): 12 s (32 k-points) and 28 s (135 k-points) on 4 vCPUs (AMD EPYC).", "PBEsol+U single point with band energies (10 atoms, 135 k-points, bands at 61 k-points, spin-polarised): 27 s on 16 vCPUs (AMD EPYC).", "PBEsol+U single point with band energies (10 atoms, 135 k-points, bands at 24 k-points, spin-polarised): 44 s on 4 vCPUs (AMD EPYC).", "PBEsol+U DFPT permittivity and Born charges with their ground state (10 atoms, 16 k-points, spin-polarised): 2.8 min on 4 vCPUs (AMD EPYC).", "PBEsol+U DFPT permittivity and Born charges with their ground state (10 atoms, 48 k-points, further k-points of its own for the field's response, spin-polarised): 44 s on 16 vCPUs (AMD EPYC).", "Together these used 16 vCPU-hours."]}}